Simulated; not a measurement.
{"formula": "NiVTe2", "space_group": "Pmna", "property": "magnetic ground state among collinear orders", "method": {"name": "r²SCAN+rVV10", "program": "dft", "known_error": "On metals of V to Ni other than oxides and halides in our tests, it told rightly whether a magnet has a net moment or is an antiferromagnet in 82 of 96, made strong magnets' net moments 14% too large on average, and gave moments to 13 of 22 that have no magnetic order. Its competing phases and elements may have used any of our builds. Put on one zero, their energies agreed within 0.13 meV per atom in nine of ten, but about one magnetic run in fifty ended in another state."}, "notes": ["The moments are spins alone, and a site's is that within a sphere whose radius is about 0.4 of its atom's shortest bond.", "The values with spin–orbit coupling rest on a further run, with no atom moved and the spins started along c. All the others leave it out.", "Plain r²SCAN's moments in the antiferromagnetic metals that we tested were about right where the measured ones are large, but 1 to 2 μB too high where those are about 2 μB or less. Plain r²SCAN also gives moments, small or large, to many metals that have no magnetic order."], "caution": "Some of these results are doubtful; see the notes after them.", "structure": {"cell": {"a": 7.852, "b": 7.274, "c": 6.132}, "sites": [["Ni", "4h", 0, 0.1204, 0.151], ["V", "4e", 0.2871, 0, 0], ["Te", "4g", 0.25, 0.3144, 0.25], ["Te", "4h", 0, 0.2117, 0.7521]], "relaxed_in": "r²SCAN+rVV10", "starting_structure": "a calculated one, made by putting other elements into a structure from the Materials Project or the Crystallography Open Database and relaxing it with the learned potential PET-OMat"}, "values": {"magnetic_order": "antiferromagnetic", "kind_of_order_is_decided_in_this_method": true, "net_moment_μB_per_formula_unit": 0.0, "site_moments_μB": {"V": [1.72, -1.72]}, "with_spin_orbit": {"sizes_of_spin_moments_μB": {"V": 1.73}}, "without_it_on_the_same_k_points": {"sizes_of_spin_moments_μB": {"V": 1.72}}, "list_of_orders": [{"order": "the ground state's order (spins opposed in all of the V–V pairs at 3.17 Å, all at 3.26 Å and none at 7.25 Å)", "energy_meV_per_magnetic_atom": -21}, {"order": "spins opposed in all of the V–V pairs at 3.17 Å, all at 3.26 Å and all at 7.25 Å", "energy_meV_per_magnetic_atom": -18.4}, {"order": "spins opposed in half of the V–V pairs at 3.17 Å, none at 3.26 Å and none at 7.25 Å", "energy_meV_per_magnetic_atom": -6.4}, {"order": "spins opposed in half of the V–V pairs at 3.17 Å, none at 3.26 Å and all at 7.25 Å", "energy_meV_per_magnetic_atom": -4.3}, {"order": "parallel spins on V with Ni opposed", "energy_meV_per_magnetic_atom": 0}]}, "ground_state": {"method": "r²SCAN+rVV10", "program": "dft", "energy_above_hull_meV_per_atom": 13}, "notes_on_the_results": {"notes": ["By their coarse meshes of k-points, the list's energies can be several meV off.", "Spins are opposed in all of the V–V pairs at 3.12 Å and in all at 3.34 Å. The spins form alternating (101) layers, 2.1 to 2.8 Å apart.", "This is the lowest state found from 51 collinear starts. The list's distances and energies, per V, are from rougher runs with fewer k-points, on the structure relaxed from parallel spins. With the two compared states relaxed and with the full k-points, this state lies 48 meV per V below the state whose large V spins are parallel. The list leaves out further states, from −0.9 up.", "By our own fit to the orders' energies, the couplings compete. So a non-collinear order, which this search leaves out, is likely to be lower.", "This order ends lower than in the list, after a relaxation that strains the crystal by up to 1.3% and shifts atoms by up to 0.08 Å."]}}